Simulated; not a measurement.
{"formula": "NaCaGdF6", "space_group": "P3", "property": "effective masses", "method": {"name": "r²SCAN without spin–orbit coupling or phonons, as the bare bands' conductivity masses, averaged over each edge's carriers at 300 K", "program": "The DFT code and BoltzTraP2 26.3.1"}, "notes": ["A carrier's mass is the harmonic mean over directions.", "The distance to the next band is the least at one k-point, among the states within 0.1 eV of the edge.", "Spin–orbit coupling on its heavy atoms can change the masses markedly.", "The moments are held in their order, which a real crystal may have lost at 300 K. Another order, even of nearly the same energy, can halve or double a heavy mass.", "Values are capped at 50 mₑ. A heavier mass is only rough, and the interpolation's noise can make it far too light.", "The remaining notes are on the crystal's structure and ground state.", "The gap of a halide in r²SCAN is typically 25 to 35% too narrow, by our tests.", "r²SCAN can choose the wrong magnetic order, or give one to a crystal that really has none."], "caution": "Some of these results are doubtful; see the notes after them.", "structure": {"cell": {"a": 5.986, "c": 3.598}, "sites": [["Na", "1a", 0, 0, 0], ["Ca", "1b", "1/3", "2/3", 0.2333], ["Gd", "1c", "2/3", "1/3", 0.7201], ["F", "3d", 0.0761, 0.6914, 0.7291], ["F", "3d", 0.3955, 0.0895, 0.2226]], "relaxed_in": "r²SCAN", "starting_structure": "a calculated one, made by putting other elements into a structure from the Materials Project or the Crystallography Open Database and relaxing it with the learned potential PET-OMat"}, "values": {"electron_mass_mₑ": "over 50", "electron_masses_by_direction_mₑ": {"in the ab plane": "over 50", "along c": "over 50"}, "electron_density_of_states_mass_mₑ": "over 50", "distance_to_the_next_conduction_band_of_its_spin_eV": 0.02, "hole_mass_mₑ": 16, "hole_masses_by_direction_mₑ": {"in the ab plane": 30, "along c": 8.4}, "hole_density_of_states_mass_mₑ": 20, "effective_density_of_valence_states_at_300_K_per_cm3": 2.3e+21, "distance_to_the_next_valence_band_of_its_spin_eV": 0.02}, "ground_state": {"method": "r²SCAN", "program": "dft", "energy_above_hull_meV_per_atom": 0, "magnetic_order": "antiferromagnetic", "kind_of_order_is_decided_in_this_method": false}, "notes_on_the_results": {"notes": ["Electrons: 1900 mₑ in the ab plane and 530 along c, with a harmonic mean of 1000. Their density-of-states mass, with all bands and valleys, is 61 mₑ. At the edge's own wavevector, the next band of its spin lies 0.03 eV higher. Among the states within 0.1 eV of the edge, that vertical distance falls to about 0.02 eV.", "The conduction bottom is probably gadolinium's empty 4f level, as it chiefly was in 161 of the 162 similar crystals with such heavy electrons whose edges we analysed. The electrons' masses then depend strongly on where that level falls, and in one repeat a second code's was nearly three times as heavy.", "The magnetic cell is twice as large as the crystal's primitive cell. That folds the bands, so the next band can be the same one, brought from another wavevector.", "The remaining notes are on the crystal's structure and ground state.", "The magnetic order is undecided, since the lowest states are too close to rank with confidence.", "The gap depends on the order: in r²SCAN and on the same k-points, another state, with a net moment of 7.0 μB per formula unit, has a gap that is 0.12 eV narrower."], "on_the_method": {"known_error": "We have no test on magnets or on bands as narrow as its electrons' and holes', whose masses depend strongly on the functional, and whose real carriers often hop as small polarons."}}, "run_times": {"this_property": ["r²SCAN single point with band energies, 4 runs (18 atoms, 192 k-points, spin-polarised): from 26 s (bands at 52 k-points) to 2.5 min (bands at 320 k-points) on 16 vCPUs (Intel Xeon), summing to 4.8 min.", "BoltzTraP2, band interpolation and Boltzmann transport (18 atoms, 40 bands, 96 irreducible k-points): 10 s on 4 vCPUs (AMD EPYC).", "Together these used 77 vCPU-minutes."]}}